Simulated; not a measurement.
{"formula": "Ag3Cd2RuO6", "space_group": "C2/m", "property": "altermagnetism and spin splitting", "method": {"name": "r²SCAN", "program": "dft", "known_error": "Its classing of a given order agreed with a second analysis for all 137 antiferromagnets in our tests, so it is as sure as the calculated order and structure."}, "notes": ["These values belong to the calculated collinear order, which may well not be the real one, and another order would have others.", "The remaining notes are on the crystal's structure and ground state.", "A non-collinear magnetic order, of which none was calculated, may be lower.", "r²SCAN can choose the wrong magnetic order, or give one to a crystal that really has none."], "caution": "The crystal's structure or ground state is in some doubt; see the notes after the results.", "structure": {"cell": {"a": 5.681, "b": 9.861, "c": 6.569, "beta": 107.57}, "sites": [["Ag", "2a", 0, 0, 0], ["Ag", "4g", 0, 0.3504, 0], ["Cd", "4h", 0, 0.1666, 0.5], ["Ru", "2d", 0, 0.5, 0.5], ["O", "4i", 0.151, 0, 0.3285], ["O", "8j", 0.084, 0.3553, 0.3292]], "relaxed_in": "r²SCAN", "starting_structure": "a calculated one from the Alexandria database"}, "values": {"is_altermagnet": false, "largest_spin_moment_within_a_sphere_μB": 1.59}, "ground_state": {"method": "r²SCAN", "program": "dft", "energy_above_hull_meV_per_atom": 0, "magnetic_order": "antiferromagnetic"}, "notes_on_the_results": {"notes": ["In the calculated order, spins are opposed in 2/3 of the Ru–Ru pairs at 5.69 Å and in all at 6.57 Å. The real crystal's pattern can be another.", "It isn't an altermagnet, since a translation takes one spin's atoms to the other's, which makes the two spins' bands the same at every k-point. None of the orders that were searched is one.", "The remaining notes are on the crystal's structure and ground state.", "Without a U, the gap in r²SCAN of a compound with moments on an open d shell can be several times too narrow.", "The ground state leaves out spin–orbit coupling, which is strong on Ru, and can change or remove the moments, and with them the order and any gap."]}}